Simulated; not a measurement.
{"formula": "Ba2MnSi2O7", "space_group": "C2/c", "property": "band gap", "method": {"name": "HSE06, without phonons or spin–orbit coupling", "program": "dft"}, "notes": ["HSE06's band edges were sought on its k-mesh, at points where the ground state's bands lie at or near their edges, and where its own levels pointed to a narrower gap. So a place that symmetry doesn't fix is usually taken from those bands, and is only rough.", "Excitations within a partly filled d shell can absorb light far below this gap.", "Coordinates of k are in the reciprocal axes of the conventional cell.", "The remaining notes are on the crystal's structure and ground state.", "r²SCAN+U can choose the wrong magnetic order, or give one to a crystal that really has none."], "caution": "The crystal's structure or ground state is in some doubt; see the notes after the results.", "structure": {"cell": {"a": 8.539, "b": 10.72, "c": 8.626, "beta": 111.48}, "sites": [["Ba", "8f", 0.2255, 0.0419, 0.4739], ["Mn", "4e", 0, 0.7387, 0.25], ["Si", "8f", 0.113, 0.2848, 0.1398], ["O", "4e", 0, 0.3339, 0.25], ["O", "8f", 0.0269, 0.3558, 0.962], ["O", "8f", 0.1113, 0.1348, 0.1329], ["O", "8f", 0.2026, 0.153, 0.7633]], "relaxed_in": "r²SCAN+U (U = 1.7 eV on Mn)", "starting_structure": "a calculated one from the Open Quantum Materials Database"}, "values": {"band_gap_eV": 4.62, "gap_type": "indirect", "valence_top_at": "near k = (0.67, 0, −0.56)", "conduction_bottom_at": "Γ", "least_direct_gap_eV": 4.69, "least_direct_gap_at": "Γ", "sizes_of_the_largest_moments_within_atomic_spheres_μB": {"Mn": 4.06}}, "measured": ["Measured on Ba2MnSi2O7 (P-421m): ordered moment 4.1 μB (powder, for Mn, neutron diffraction at 0.53 TN)."], "ground_state": {"method": "r²SCAN+U", "program": "dft", "energy_above_hull_meV_per_atom": 7, "band_gap_eV": 3.72, "magnetic_order": "antiferromagnetic"}, "notes_on_the_results": {"notes": ["The remaining notes are on the crystal's structure and ground state.", "The crystal lies 7 meV per atom above another structure of this formula, one from OQMD in space group P-42_1m."], "on_the_method": {"known_error": "We have no test on such salts of divalent manganese, and in our tests on ten ionic halides without moments, to which it gave 4 to 6 eV, HSE06 was 1.1 to 2.6 eV narrower than the measured band gap."}}, "run_times": {"this_property": ["HSE06 single point with band energies (24 atoms, 18 k-points, bands at 5 k-points, spin-polarised): 40 s on 16 vCPUs (AMD EPYC)."]}}